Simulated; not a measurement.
{"formula": "Zr2AlC", "space_group": "P6_3/mmc", "property": "Bader charges", "method": {"name": "r²SCAN, with Bader's analysis of the density", "program": "our DFT code", "known_error": "In our tests on over 100 crystals, our DFT code's and VASP's mean charges of an element differed by 0.01 e in the median, and by about 0.3 e at most, in perchlorates, where our DFT code's match a calculation with all the electrons."}, "notes": ["A Bader charge is not an oxidation state: in a salt it's usually smaller, and in an alloy it also counts how the atoms share the space.", "Our own script averages the atoms' charges, and gives any maximum of the density on a bond between two like atoms of a non-metal or metalloid to those atoms.", "Electrons between the atoms, as in an electride, count as an atom's unless the density has a maximum there."], "values": {"mean_charges_e": {"Zr": 1.58, "Al": -0.96, "C": -2.19}, "mean_basin_volumes_Å3": {"Zr": 14.5, "Al": 26.1, "C": 14.5}}, "structure": {"cell": {"a": 3.319, "c": 14.583}, "sites": [["Zr", "4f", "1/3", "2/3", 0.5868], ["Al", "2c", "1/3", "2/3", 0.25], ["C", "2a", 0, 0, 0]], "relaxed_in": "r²SCAN", "starting_structure": "a calculated one from the Materials Project"}, "ground_state": {"method": "r²SCAN", "program": "our DFT code", "energy_above_hull_meV_per_atom": 47, "magnetic_order": "none"}, "run_times": {"this_property": ["Our DFT code, r²SCAN single point with Bader charges (8 atoms, 900 k-points): 9 s on 4 vCPUs (AMD EPYC)."]}}